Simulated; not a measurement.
{"formula": "Ca2Pd3Al", "space_group": "R-3m", "property": "surface energy and work function", "of": {"face": "(1 0 -1 1)", "termination": "half a plane of Pd, with Ca at 0.58 Å beneath it as cut"}, "method": {"name": "r²SCAN on a slab", "program": "dft", "known_error": "In our r²SCAN tests, work functions were 0.2 eV too low on average and up to 0.7 (37 faces of 16 crystals), and five elements' mean surface energies within 21% of measurement; compounds' are untested."}, "notes": ["The surface stress is rough: in our test on one face of a metal, it went from 0.8 to 1.9 N/m with the mesh and the thickness.", "The cut leaves half of one plane on each side, and a face that ends in a whole plane can have very different values.", "The cut breaks 28.2 Ca–Pd (2.99 to 3.24 Å), 12.1 Ca–Ca (3.13 to 3.40 Å), 8.1 Ca–Al (3.31 Å), 8.1 Pd–Pd (2.83 Å) and 4.0 Pd–Al (2.61 Å) bonds per nm², for the two new faces together.", "The slab is bare and stoichiometric. A learned potential (PET-OMat) chose its cut and starting positions, from which r²SCAN relaxed it. A reconstruction may have been missed, and no other thickness was tried."], "structure": {"cell": {"a": 5.668, "c": 12.194}, "sites": [["Ca", "6c", 0, 0, 0.3718], ["Pd", "9d", 0.5, 0, 0.5], ["Al", "3a", 0, 0, 0]], "relaxed_in": "r²SCAN", "starting_structure": "a calculated one from the Alexandria database", "slab": {"atoms": 36, "thickness_A": 13.7, "surface_cell": {"a": 5.22, "b": 9.56, "gamma": 95.6}}}, "values": {"surface_energy_J_per_m2": 1.07, "work_function_eV": 2.76, "tensile_surface_stress_averaged_over_directions_N_per_m": 1.7, "outer_atoms_move_out_from_slab_middle_A": {"Pd": -0.22}}, "ground_state": {"method": "r²SCAN", "program": "dft", "energy_above_hull_meV_per_atom": 0, "magnetic_order": "none"}, "notes_on_the_results": {"notes": ["Another cut of this face gives 1.09 J/m², as the mean of its two sides."]}, "run_times": {"this_property": ["The learned potential PET-OMat, first guess at the structure, which DFT may not use (6 atoms): 20 s on 4 vCPUs (Intel Xeon).", "The learned potential PET-OMat, screening and relaxations of candidate slabs, 3 runs (at most 112 atoms): from 27 s (1 face) to 3.0 min (12 faces) on 16 vCPUs, summing to 4.0 min.", "r²SCAN relaxation in a fixed cell, 6 runs (cell with vacuum): from 16 s (18 atoms, 49 k-points, 4 steps) to 2.2 min (48 atoms, 28 k-points, 4 steps) on 16 vCPUs, summing to 6.1 min.", "r²SCAN single point, 9 runs: from 10 s (24 atoms, 100 k-points, cell with vacuum) to 2.4 min (36 atoms, 66 k-points, cell with vacuum) on 16 vCPUs, summing to 8.8 min.", "r²SCAN single point, 3 runs (6 atoms): from 73 s (1,815 k-points) to 2.6 min (1,870 k-points) on 4 vCPUs (Intel Xeon), summing to 5.0 min.", "Together these used 5.4 vCPU-hours.", "These runs were for 6 cuts of its faces together."]}}